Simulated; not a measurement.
{"formula": "YNi7O12", "space_group": "Im-3", "property": "magnetic ground state among collinear orders", "method": {"name": "r²SCAN+U (U = 2.4 eV on Ni)", "program": "dft", "known_error": "On oxides and halides with a U in our tests, it told rightly whether a magnet has a net moment or is an antiferromagnet in 158 of 184, missed measured ordered moments by 0.3 μB on average, and gave an order to 10 of 11 that really have none. Its competing phases and elements may have used any of our builds. Put on one zero, their energies agreed within 0.13 meV per atom in nine of ten, but about one magnetic run in fifty ended in another state."}, "notes": ["The moments are spins alone, and a site's is that within a sphere whose radius is about 0.4 of its atom's shortest bond.", "A label such as Ni1 counts that element's sites, in the structure's order.", "The polarisation is averaged over about 0.1 eV."], "caution": "Some of these results are doubtful; see the notes after them.", "values": {"magnetic_order": "ferromagnetic", "kind_of_order_is_decided_in_this_method": true, "net_moment_μB_per_formula_unit": 7.0, "magnetisation_T": 0.44, "site_moments_μB": {"Ni1": 1.11, "Ni2": 1.1, "O": -0.1}, "spin_polarisation_at_fermi_level_percent": 100, "whole_band_gap_of_the_insulating_spin_eV": 1.99, "list_of_orders": [{"order": "parallel spins", "energy_meV_per_magnetic_atom": 0}, {"order": "spins opposed in 1/3 of the Ni1–Ni2 pairs at 3.11 Å and none of the Ni2–Ni2 pairs at 3.59 Å", "energy_meV_per_magnetic_atom": 10.9}, {"order": "spins opposed in all of the Ni1–Ni2 pairs at 3.11 Å and none of the Ni2–Ni2 pairs at 3.59 Å", "energy_meV_per_magnetic_atom": 36}]}, "structure": {"cell": {"a": 7.189}, "sites": [["Y", "2a", 0, 0, 0], ["Ni", "6b", 0, 0.5, 0.5], ["Ni", "8c", 0.25, 0.25, 0.25], ["O", "24g", 0, 0.1744, 0.3071]], "relaxed_in": "r²SCAN+U (U = 2.4 eV on Ni)", "starting_structure": "a calculated one from the Open Quantum Materials Database"}, "ground_state": {"method": "r²SCAN+U", "program": "dft", "energy_above_hull_meV_per_atom": 72}, "notes_on_the_results": {"notes": ["By their coarse meshes of k-points, the list's energies can be several meV off.", "This is the lowest state found from 15 collinear starts. The list's distances and energies, per Ni, are from rougher runs with fewer k-points, on the structure relaxed from parallel spins. With the two compared states relaxed and with the full k-points, the best other state lies 10.6 meV per Ni higher. The list leaves out further states, from +54 up.", "The Ni ions lie on a symmetry axis and, by a rough count from the net moment, may have their d level partly filled, and no run started from a Jahn–Teller distortion that alternates from ion to ion. So r²SCAN+U could have missed a gap that needs such a distortion, or an order of the orbitals or charges.", "The electrons with a U may settle in several states, and this is the lowest that a search found in this cell.", "It is a half-metal, with its gap in the minority spin.", "The crystal comes out as a metal with its U, which suits insulators: a U favours moments, and an order of charges or orbitals that would open a gap can be missed."]}}